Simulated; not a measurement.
{"formula": "Cu3Co(OH)6Cl2", "space_group": "P2_1", "property": "magnetic ground state among collinear orders", "method": {"name": "r²SCAN+U (U = 2.3 eV on Co)", "program": "dft", "known_error": "On oxides and halides with a U in our tests, it told rightly whether a magnet has a net moment or is an antiferromagnet in 158 of 184, missed measured ordered moments by 0.3 μB on average, and gave an order to 10 of 11 that really have none. Its competing phases and elements may have used any of our builds. Put on one zero, their energies agreed within 0.13 meV per atom in nine of ten, but about one magnetic run in fifty ended in another state."}, "notes": ["The moments are spins alone, and a site's is that within a sphere whose radius is about 0.4 of its atom's shortest bond.", "A label such as Cu1 counts that element's sites, in the structure's order.", "With a U, an order of the d orbitals can distort a crystal far more than it really does."], "caution": "Some of these results are doubtful; see the notes after them.", "values": {"magnetic_order": "antiferromagnetic", "kind_of_order_is_decided_in_this_method": false, "net_moment_μB_per_formula_unit": 0.0, "site_moments_μB": {"Cu1": [0.67, -0.67], "Cu3": [0.67, -0.67], "Cu2": [0.68, -0.68], "Co": [2.63, -2.63], "O1": [0.04, -0.04], "O6": [0.05, -0.05]}, "list_of_orders_from_another_structure_or_filling": [{"order": "the ground state's order (spins opposed in 2/3 of the Co–Co pairs at 6.10 Å)", "energy_meV_per_magnetic_atom": -258}, {"order": "spins opposed in 1/3 of the Co–Co pairs at 6.10 Å", "energy_meV_per_magnetic_atom": -257}, {"order": "another order", "energy_meV_per_magnetic_atom": -256}, {"order": "parallel spins", "energy_meV_per_magnetic_atom": 0}, {"order": "spins opposed in all of the Co–Co pairs at 6.10 Å", "energy_meV_per_magnetic_atom": 7.1}]}, "structure": {"cell": {"a": 6.116, "b": 6.871, "c": 9.154, "beta": 100.18}, "sites": [["Cu", "2a", 0.0029, 0, 0.0003], ["Cu", "2a", 0.25, 0.7547, 0.7499], ["Cu", "2a", 0.4957, 0.0038, 0.4995], ["Co", "2a", 0.2499, 0.2516, 0.2504], ["O", "2a", 0.0228, 0.9409, 0.7913], ["O", "2a", 0.0313, 0.5638, 0.7956], ["O", "2a", 0.1622, 0.2508, 0.0163], ["O", "2a", 0.3375, 0.2558, 0.4837], ["O", "2a", 0.4729, 0.5656, 0.7062], ["O", "2a", 0.4732, 0.943, 0.7069], ["H", "2a", 0.0038, 0.0546, 0.7262], ["H", "2a", 0.0111, 0.4519, 0.7287], ["H", "2a", 0.2053, 0.257, 0.53], ["H", "2a", 0.2946, 0.2525, 0.9702], ["H", "2a", 0.493, 0.0559, 0.7728], ["H", "2a", 0.4925, 0.453, 0.7726], ["Cl", "2a", 0.1266, 0.7563, 0.438], ["Cl", "2a", 0.3735, 0.7565, 0.062]], "relaxed_in": "r²SCAN+U (U = 2.3 eV on Co)", "starting_structure": "a calculated one from the Open Quantum Materials Database"}, "ground_state": {"method": "r²SCAN+U", "program": "dft", "energy_above_hull_meV_per_atom": 0}, "notes_on_the_results": {"notes": ["By their coarse meshes of k-points, the list's energies can be several meV off.", "The runs in the list of orders had another structure, spin state or filling of the orbitals than the ground state, so their energies don't measure the coupling of its spins.", "The crystal's structure is within 0.1 Å of space group R-3m.", "The crystal's relaxation began in space group R-3m with 18 atoms in the primitive cell, and didn't keep that symmetry.", "The magnetic order is undecided, since the states that were compared may fill their orbitals differently. The values are for the one that ends lowest. Spins are parallel out to 3.02 Å, and opposed in half of the Co–Cu1 pairs at 3.05 Å and in all of the Co–Cu2 pairs at 3.06 Å. The spins form (1 1 −1) layers 1.1 Å apart, two up and two down. With its spins parallel, the net moment is 6.00 μB per formula unit, which counts the spin outside the spheres too.", "This is the lowest state found from 24 collinear starts. The list's distances and energies, per Cu or Co atom, are from rougher runs with fewer k-points, on one structure close to the final one. With the two compared states relaxed and with the full k-points, this state lies 22 meV per Cu or Co atom below parallel spins. The list leaves out further states, from −247 up. In the list, the states at 0 and +7.1 are metals.", "This order drops a symmetry axis through the Co ions, whose partly filled d level can then take a filling of its orbitals that parallel spins may have missed. So its difference from parallel spins may not be a coupling of the spins, and the order is in doubt.", "Parallel spins gain 201 meV per Cu or Co atom when they are relaxed from this order's own structure. The comparison of the orders is with that state.", "The electrons with a U may settle in several states, and this is the lowest that a search found in this cell. The orbitals with a U have less symmetry than the starting structure, and the atoms were free to follow.", "The crystal has moments on Cu, which has no U, and in our tests on such compounds the gap in r²SCAN+U was typically a third of HSE06's."]}}